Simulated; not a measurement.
{"material": "amorphous Ge₃₅Sb₂₄Te₂₉S₁₂", "family": "infrared chalcogenide glasses", "design": {"base": "Ge", "second": "Te", "second_percent": 29, "third": "S", "third_percent": 12, "fourth": "Sb", "fourth_percent": 24}, "nominal_atomic_percent": {"Ge": 35.0, "S": 12.0, "Sb": 24.0, "Te": 29.0}, "method": "One cell of this glass, which learned potentials quenched from the melt and DFT then relaxed. One cell's values scatter about the glass's. The melts were cooled under a load, which was chosen to bring six trial glasses near their measured densities. So fast a quench leaves more disorder than a real glass has, and the composition may really crystallise or unmix. VASP then calculated the cells in r²SCAN+rVV10 at one k-point, without spin. A cell counts as relaxed if no force is over 0.15 eV/Å. A learned potential proposes how the ions follow a strain or a field, and directions in which it slides are pinned. That can leave one cell's modulus a fifth too high. The moduli are Voigt's averages, an upper bound. Neighbours are counted within 0.4 Å of the sum of their covalent radii but not across four-membered rings, and their means are over the atoms. The mean bond length averages each kind of bond's median. The formation energy is from the elements' crystals and molecules, whose runs had their own cutoff and k-meshes, with no correction. The electrons' responses are plain r²SCAN's. The spectrum is of independent electrons on a finer mesh, with the empty bands raised by HSE06's shift. Tauc's line is fitted where α is 100,000 to 400,000 per cm. The index is at 1550 nm, from that spectrum alone. The index leaves out the defects' absorption, below the Tauc gap or under 0.25 eV in r²SCAN. A nearly gapless cell's index can be a fifth from the others'.", "check_against_measurements": {"summary": "Against measurements on chalcogenide films and glasses, this method's mean error, and its root-mean-square error in a change, were: density 3% low and 4% (32 cases, and 1 with no value); Young's modulus 14% low and 20% (32 cases); index 7% high and 11% (18 cases); dielectric constant κ 4% high and 24% (8 cases, and 2 with no value); Tauc gap 22% low and 29% (27 cases). Over amorphous materials of all sorts, they were 1% high and 2% for 50 bond lengths, and 1% high and 13% for 53 coordination numbers. Between like materials the Tauc gap did no better than predicting no change. There were too few cases to judge dielectric constant κ. No formation energy or thermal conductivity was compared.", "properties": {"density": {"bar": "met", "least_change_taken_as_resolved": "10%"}, "Young's modulus": {"bar": "missed, with an error in a change of 20%, against a bar of 13% and 44% for predicting no change", "least_change_taken_as_resolved": "22%"}, "refractive index": {"bar": "missed, with an error in a change of 11%, against a bar of 3.5% and 22% for predicting no change", "least_change_taken_as_resolved": "13%"}, "mean bond length": {"bar": "missed, with an error in a change of 2.7% among films, against a bar of 2% and 22% for predicting no change", "least_change_taken_as_resolved": "4%"}, "mean coordination number": {"bar": "missed, with an error in a change of 13% (15% among films), against a bar of 10% and 69% for predicting no change", "least_change_taken_as_resolved": "17%"}}, "failed": {"Tauc gap, between like materials": "an error in a change of 29%, against a bar of 9% and 24% for predicting no change"}}, "atoms_in_the_cell": {"Ge": 35, "S": 12, "Sb": 24, "Te": 29}, "density_g_per_cm3": 5.265, "youngs_modulus_gpa": 26.053, "mean_coordination": 2.92, "mean_bond_length_angstrom": 2.65, "formation_energy_ev_per_atom": 0.024, "static_dielectric_constant": 28.131, "refractive_index": 4.752, "tauc_gap_ev": 0.517, "bulk_modulus_gpa": 20.882, "shear_modulus_gpa": 10.082, "electronic_dielectric_constant": 16.91, "hse06_gap_between_levels_at_gamma_ev": 0.674, "failures": [], "structure_from_the_learned_potential": {"cubic_cell_side_angstrom": 14.322, "positions_angstrom": {"Ge": [[4.721, 3.505, 6.693], [7.01, 4.445, 2.097], [7.625, 0.242, 8.855], [11.6, 5.294, 11.905], [11.078, 10.337, 3.179], [8.077, 11.887, 5.802], [12.52, 5.08, 7.235], [7.662, 1.609, 10.934], [6.489, 0.769, 13.034], [3.602, 2.87, 3.371], [9.837, 13.407, 11.542], [4.941, 7.862, 14.208], [4.177, 12.084, 5.937], [12.385, 4.197, 2.917], [5.993, 8.464, 8.289], [6.984, 10.023, 4.449], [11.494, 0.925, 2.12], [5.125, 11.457, 14.048], [0.927, 2.575, 0.374], [2.66, 10.983, 0.19], [3.728, 4.247, 13.643], [11.712, 3.5, 13.714], [6.504, 9.523, 13.192], [12.362, 8.416, 10.152], [0.122, 5.291, 8.82], [7.946, 13.87, 0.444], [13.436, 10.307, 8.88], [1.048, 11.524, 2.07], [4.701, 2.078, 14.204], [9.709, 2.245, 0.349], [12.294, 12.452, 3.544], [8.355, 6.325, 11.066], [13.514, 1.37, 5.747], [9.474, 7.113, 5.016], [12.949, 14.032, 9.683]], "S": [[9.477, 11.023, 1.82], [12.94, 4.837, 0.808], [10.214, 5.102, 10.045], [5.537, 2.432, 1.999], [9.81, 1.363, 11.67], [4.684, 4.501, 4.65], [9.173, 7.304, 2.7], [8.533, 12.386, 13.023], [2.784, 0.83, 0.284], [10.693, 14.009, 3.859], [4.712, 10.607, 4.148], [6.107, 12.638, 1.333]], "Sb": [[12.452, 8.322, 2.078], [2.341, 0.077, 12.048], [2.308, 7.821, 3.281], [7.764, 9.206, 1.992], [1.115, 2.82, 9.289], [10.886, 9.453, 12.164], [11.607, 2.599, 7.228], [14.005, 12.976, 5.584], [1.497, 7.075, 7.339], [5.338, 5.922, 12.469], [8.694, 1.31, 6.619], [10.94, 7.058, 8.263], [6.74, 3.939, 9.971], [5.008, 14.176, 8.666], [1.299, 5.541, 4.792], [12.636, 2.363, 9.958], [3.3, 7.194, 10.93], [1.894, 10.814, 6.624], [9.071, 12.362, 9.223], [0.154, 9.621, 3.699], [4.484, 0.577, 5.88], [12.8, 6.133, 4.734], [13.905, 6.54, 11.188], [3.619, 8.711, 5.671]], "Te": [[13.182, 9.29, 13.811], [1.758, 9.715, 9.243], [2.516, 4.687, 1.588], [13.333, 8.54, 6.791], [7.475, 3.835, 7.13], [5.416, 6.772, 2.179], [1.301, 11.833, 12.478], [4.987, 13.148, 11.959], [1.915, 13.293, 3.814], [9.958, 3.202, 2.99], [6.131, 11.339, 7.657], [7.738, 3.956, 13.856], [12.283, 12.564, 11.779], [1.096, 13.561, 9.133], [13.181, 1.432, 13.06], [6.843, 7.655, 5.669], [8.432, 8.589, 9.598], [10.233, 9.667, 5.573], [11.304, 13.266, 7.737], [9.962, 6.973, 13.239], [13.907, 2.031, 3.192], [4.38, 5.977, 8.404], [1.477, 2.417, 6.497], [13.298, 12.882, 1.16], [4.391, 2.365, 9.981], [4.876, 9.548, 10.98], [2.341, 8.394, 14.042], [1.541, 3.838, 12.388], [6.954, 14.318, 4.682]]}}, "structure_relaxed_by_dft": {"cubic_cell_side_angstrom": 14.441, "positions_angstrom": {"Ge": [[4.673, 3.356, 6.742], [7.182, 4.548, 2.151], [7.598, 0.067, 9.186], [11.748, 5.322, 11.942], [11.144, 10.356, 3.354], [8.389, 11.707, 5.327], [12.61, 5.191, 7.235], [7.63, 1.602, 11.146], [6.524, 0.748, 13.209], [3.693, 2.89, 3.321], [10.017, 13.668, 11.88], [4.977, 8.112, 14.342], [4.467, 11.92, 6.152], [12.298, 4.197, 2.961], [6.083, 8.527, 8.245], [6.905, 9.886, 4.381], [11.518, 0.794, 2.166], [5.199, 11.666, 14.227], [1.37, 2.954, 0.049], [2.706, 11.196, 0.195], [4.106, 4.447, 13.699], [11.784, 3.549, 13.885], [6.539, 9.781, 13.201], [12.303, 8.435, 10.056], [0.051, 5.35, 8.862], [7.953, 14.158, 0.607], [13.524, 10.302, 8.809], [1.066, 11.737, 2.05], [4.871, 2.206, 14.324], [9.731, 2.201, 0.352], [12.348, 12.501, 3.732], [8.381, 6.157, 11.1], [13.679, 1.479, 5.624], [9.462, 7.076, 4.982], [13.041, 14.13, 9.66]], "S": [[9.37, 11.185, 2.276], [12.719, 5.051, 0.897], [10.39, 5.079, 10.026], [5.686, 2.508, 2.013], [9.828, 1.484, 11.814], [4.808, 4.409, 4.721], [9.21, 7.346, 2.649], [9.0, 12.638, 13.565], [2.863, 1.128, 0.259], [10.766, 14.092, 4.013], [4.746, 10.65, 4.189], [6.167, 12.784, 1.442]], "Sb": [[12.516, 8.431, 2.007], [2.19, 0.032, 11.946], [2.222, 7.967, 3.363], [7.833, 9.238, 1.928], [1.011, 2.824, 9.223], [10.855, 9.489, 12.12], [11.688, 2.697, 6.987], [14.116, 13.212, 5.645], [1.471, 7.043, 7.273], [5.616, 6.231, 12.56], [8.709, 1.143, 6.983], [10.827, 6.925, 8.311], [6.533, 3.89, 10.213], [5.012, 14.039, 8.774], [1.169, 5.592, 4.713], [12.656, 2.334, 9.651], [3.48, 7.235, 10.932], [1.977, 10.89, 6.806], [9.127, 12.383, 9.717], [0.086, 9.808, 3.58], [4.568, 0.267, 5.988], [12.834, 6.201, 4.738], [13.96, 6.71, 11.184], [3.494, 8.664, 5.832]], "Te": [[13.159, 9.383, 13.81], [1.668, 9.608, 9.341], [2.766, 4.902, 1.517], [13.587, 8.657, 6.634], [7.449, 3.719, 7.462], [5.295, 6.719, 2.131], [1.357, 11.86, 12.518], [4.961, 13.347, 12.138], [1.908, 13.446, 3.878], [9.917, 3.042, 3.048], [6.716, 11.311, 7.51], [7.955, 4.136, 14.026], [12.536, 13.033, 11.996], [1.176, 13.667, 9.188], [13.689, 1.651, 13.621], [6.87, 7.524, 5.674], [8.332, 8.492, 9.823], [10.242, 9.627, 5.766], [11.258, 13.091, 7.943], [9.996, 6.993, 13.196], [13.923, 2.07, 3.031], [4.423, 6.01, 8.468], [1.456, 2.621, 6.481], [13.203, 12.904, 1.279], [4.293, 2.053, 10.022], [4.797, 9.779, 11.052], [2.361, 8.603, 14.218], [2.021, 4.163, 12.234], [7.092, 0.255, 4.837]]}}, "run_times": ["melt and quench on a learned NEP in LAMMPS, and an anneal on PET-MAD-S 1.6, 6 runs (100 atoms): 1,374 to 1,559 s each on 4 vCPUs (AMD EPYC).", "r²SCAN+rVV10 relaxation in VASP, 6 runs (100 atoms): 530 to 964 s each on 16 vCPUs (AMD EPYC, Intel Xeon).", "r²SCAN response to a field in VASP, 4 runs (100 atoms): 1,562 to 4,018 s each on 16 vCPUs (AMD EPYC, Intel Xeon).", "r²SCAN+rVV10 force constants in VASP, 4 runs (100 atoms): 652 to 1,022 s each on 16 vCPUs (AMD EPYC).", "r²SCAN+rVV10 elastic constants in VASP, 6 runs (100 atoms): 832 to 1,466 s each on 16 vCPUs (AMD EPYC, Intel Xeon).", "HSE06 levels in VASP, 4 runs (100 atoms): 146 to 230 s each on 16 vCPUs (AMD EPYC, Intel Xeon).", "r²SCAN optical spectrum in VASP, 4 runs (100 atoms): 498 to 635 s each on 16 vCPUs (AMD EPYC, Intel Xeon)."]}